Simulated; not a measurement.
{"material": "amorphous Co₅₅Fe₃₁B₁₄", "nominal_atomic_percent": {"B": 14.0, "Co": 55.0, "Fe": 31.0}, "how_its_cells_were_made": "The learned potential PET-OMat-S 1.0 cooled 4 melts of about 100 atoms (starting temperature 2600 to 2800 K) at 71 to 76 K/ps, with its pressure corrected to DFT's, to 45% of their starting temperature, and then to 300 K in a few ps. VASP, in r²SCAN at one k-point, with collinear spin from a ferromagnetic start, then relaxed each glass's atoms and volume at 0 K. So fast a quench leaves more disorder than a real glass has, and the composition may really crystallise or unmix.", "cell": "Number 4 of 4. One cell's values scatter about the glass's.", "atoms_in_the_cell": {"B": 14, "Co": 56, "Fe": 31}, "structure": {"method": "A learned potential's quench, relaxed in r²SCAN by VASP.", "cubic_cell_side_angstrom": 10.2, "positions_angstrom": {"B": [[9.08, 3.18, 6.47], [1.78, 0.53, 1.18], [3.03, 7.85, 8.34], [1.3, 7.89, 6.04], [5.14, 0.8, 9.62], [8.88, 5.53, 7.93], [3.32, 7.12, 3.49], [1.99, 0.59, 5.27], [8.91, 9.51, 3.06], [4.43, 1.19, 2.88], [3.61, 5.44, 9.89], [4.07, 9.12, 5.73], [7.14, 0.63, 1.81], [6.05, 7.18, 8.73]], "Co": [[4.1, 3.61, 0.36], [1.05, 0.5, 8.42], [0.4, 1.91, 6.21], [0.61, 8.18, 8.21], [2.54, 1.6, 6.95], [8.17, 5.53, 10.0], [3.43, 5.87, 1.74], [5.28, 2.9, 4.18], [1.9, 2.32, 0.1], [6.51, 7.06, 6.59], [6.47, 1.05, 5.99], [0.49, 2.77, 8.51], [9.72, 6.93, 6.46], [2.43, 4.3, 8.64], [8.26, 10.19, 4.77], [6.94, 4.69, 4.12], [3.77, 7.13, 5.6], [5.22, 7.33, 1.97], [0.28, 0.79, 4.19], [9.37, 3.79, 2.89], [9.05, 7.62, 2.37], [5.63, 5.73, 0.05], [1.57, 6.28, 4.85], [5.3, 5.06, 6.01], [3.36, 3.0, 2.48], [2.55, 9.17, 6.92], [2.22, 8.82, 4.39], [5.61, 6.67, 4.09], [8.48, 9.53, 0.97], [6.2, 1.96, 8.32], [7.05, 7.73, 0.36], [9.07, 9.64, 8.88], [2.33, 2.64, 4.63], [9.61, 7.49, 0.15], [6.74, 3.69, 0.08], [4.41, 7.74, 9.96], [9.58, 5.88, 3.9], [0.21, 3.82, 4.92], [0.95, 2.3, 2.29], [4.65, 0.4, 7.33], [0.36, 4.63, 7.02], [2.53, 0.66, 3.12], [3.66, 0.95, 0.96], [4.5, 2.71, 6.43], [4.21, 6.14, 8.03], [8.92, 1.27, 2.49], [8.29, 2.41, 4.72], [4.82, 8.38, 7.54], [9.97, 5.56, 1.46], [0.97, 9.11, 0.14], [1.92, 6.45, 7.36], [3.72, 1.99, 8.87], [1.75, 4.5, 0.78], [5.62, 1.97, 1.36], [6.3, 0.82, 3.58], [6.81, 5.29, 8.06]], "Fe": [[4.11, 0.81, 4.98], [4.94, 3.97, 8.37], [6.53, 9.51, 8.77], [7.33, 2.95, 2.41], [6.94, 8.73, 2.87], [8.23, 7.38, 8.45], [1.52, 4.61, 3.15], [0.61, 9.53, 2.35], [9.31, 3.36, 0.58], [4.51, 9.06, 3.54], [6.06, 9.04, 5.36], [7.59, 1.39, 10.1], [8.53, 1.24, 7.4], [3.17, 9.72, 9.33], [10.07, 8.29, 4.46], [6.86, 3.3, 6.43], [5.57, 9.67, 0.99], [2.06, 6.94, 9.99], [5.41, 4.51, 2.17], [7.45, 5.92, 2.1], [3.82, 4.91, 4.12], [0.28, 5.38, 9.25], [8.2, 8.95, 6.67], [2.98, 8.73, 1.64], [10.09, 1.06, 0.26], [0.26, 9.74, 6.39], [7.82, 7.29, 4.6], [8.46, 3.52, 8.45], [8.28, 5.12, 5.99], [1.33, 7.07, 2.41], [2.77, 4.46, 6.25]]}}, "density": {"method": "The volume that VASP's r²SCAN gave after the learned potential's quench.", "known_error": "Against 31 measured amorphous metals it was 3% high on average, and its root-mean-square error in a change was 9%.", "g_per_cm3": 8.11}}